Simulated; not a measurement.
{"material": "amorphous Si₉₅H₅ at 2.266 g/cm³", "family": "covalent amorphous films", "design": {"base": "Si", "second": "H", "second_percent": 5, "third": null, "third_percent": 0, "fourth": null, "fourth_percent": 0, "packing": 98}, "nominal_atomic_percent": {"H": 5.0, "Si": 95.0}, "method": "One cell of this glass, which learned potentials quenched from the melt and DFT then relaxed. One cell's values scatter about the glass's. Springs hindered gas molecules from forming while it was hot, and where there is Si they also hinder any O from bonding to C or H. The density is an input. So fast a quench leaves far more dangling bonds than a real film has, and the composition may really crystallise or unmix. VASP then calculated the cells in r²SCAN+rVV10 at one k-point, without spin. A cell counts as relaxed if no force is over 0.15 eV/Å. A learned potential proposes how the ions follow a strain or a field, and directions in which it slides are pinned. That can leave one cell's modulus a fifth too high. The moduli are Voigt's averages, an upper bound. Neighbours are counted within 0.4 Å of the sum of their covalent radii but not across four-membered rings, and their means are over the atoms other than hydrogen. The mean bond length averages each kind of bond's median, and leaves out bonds to hydrogen. The formation energy is from the elements' crystals and molecules, whose runs had their own cutoff and k-meshes, with no correction. The electrons' responses are plain r²SCAN's. The spectrum is of independent electrons on a finer mesh, with the empty bands raised by HSE06's shift. The index is at 633 nm, from ε∞ in a finite field, with that spectrum's dispersion. A defect's absorption can pull a cell's index below √ε∞.", "check_against_measurements": {"summary": "Against measurements on deposited films, at their measured densities, this method's mean error, and its root-mean-square error in a change, were: Young's modulus 15% high and 31% (9 cases, and 4 with no value); index 31% high and 76% (10 cases, and 7 with no value); dielectric constant κ 4% low and 23% (13 cases, and 1 with no value). Over amorphous materials of all sorts, they were 1% high and 2% for 50 bond lengths, and 1% high and 13% for 53 coordination numbers. The index did no better than predicting no change. No formation energy or thermal conductivity was compared.", "properties": {"Young's modulus": {"bar": "missed, with an error in a change of 31%, against a bar of 22% and 143% for predicting no change", "least_change_taken_as_resolved": "37%"}, "dielectric constant κ": {"bar": "missed, with an error in a change of 23%, against a bar of 15% and 40% for predicting no change", "least_change_taken_as_resolved": "27%"}, "mean bond length": {"bar": "missed, with an error in a change of 2.7% among films, against a bar of 2% and 22% for predicting no change", "least_change_taken_as_resolved": "4%"}, "mean coordination number": {"bar": "missed, with an error in a change of 13% (15% among films), against a bar of 10% and 69% for predicting no change", "least_change_taken_as_resolved": "17%"}}, "failed": {"refractive index": "an error in a change of 76%, against a bar of 3.5% and 18% for predicting no change"}}, "atoms_in_the_cell": {"H": 6, "Si": 99}, "density_g_per_cm3": 2.266, "youngs_modulus_gpa": 111.557, "mean_coordination": 3.96, "mean_bond_length_angstrom": 2.37, "formation_energy_ev_per_atom": 0.273, "pressure_gpa": -0.959, "bulk_modulus_gpa": 69.563, "shear_modulus_gpa": 45.248, "failures": [], "structure_from_the_learned_potential": {"cubic_cell_side_angstrom": 12.687, "positions_angstrom": {"H": [[9.169, 11.489, 2.751], [10.894, 7.749, 7.535], [11.904, 7.896, 1.3], [0.194, 5.553, 11.069], [7.919, 3.508, 8.309], [2.183, 5.666, 1.285]], "Si": [[8.658, 9.371, 5.157], [4.764, 4.98, 3.092], [0.848, 9.699, 11.166], [1.927, 2.836, 4.098], [0.819, 7.428, 6.963], [10.605, 5.299, 1.991], [5.037, 5.641, 12.032], [2.967, 10.419, 4.418], [11.359, 1.547, 10.691], [2.327, 0.249, 6.863], [4.142, 7.122, 9.023], [9.023, 1.793, 3.913], [5.559, 1.9, 5.991], [2.407, 1.382, 10.333], [1.582, 6.933, 4.734], [1.509, 12.467, 8.937], [1.589, 7.702, 12.144], [10.997, 1.577, 7.23], [6.903, 8.72, 12.117], [5.016, 12.256, 11.173], [3.017, 6.228, 10.87], [10.942, 10.569, 8.794], [8.348, 6.949, 12.074], [1.178, 4.926, 10.136], [11.838, 0.08, 8.882], [9.876, 3.368, 10.211], [7.101, 4.454, 2.875], [8.468, 8.435, 2.968], [3.8, 2.897, 2.791], [4.722, 6.674, 1.474], [6.818, 11.118, 5.04], [11.024, 9.043, 4.594], [0.756, 5.189, 1.46], [10.465, 0.374, 5.163], [6.151, 8.26, 2.506], [7.243, 0.111, 11.698], [8.809, 11.65, 6.027], [9.807, 6.717, 7.569], [8.508, 5.28, 1.039], [6.902, 2.175, 0.061], [5.599, 10.635, 6.905], [1.163, 11.197, 5.751], [4.065, 10.189, 10.919], [7.155, 2.095, 2.467], [6.982, 5.618, 10.648], [8.214, 3.874, 11.815], [0.022, 5.418, 8.178], [3.802, 6.154, 4.941], [4.6, 5.665, 7.16], [0.895, 11.744, 12.402], [5.47, 0.664, 9.197], [12.23, 10.114, 2.82], [2.833, 8.099, 1.351], [11.217, 9.487, 10.978], [7.815, 4.716, 5.118], [12.406, 12.065, 4.175], [12.194, 6.807, 0.298], [12.583, 3.357, 6.925], [7.421, 10.837, 0.267], [4.991, 11.69, 3.592], [9.116, 10.373, 1.749], [11.546, 0.221, 12.684], [4.664, 0.046, 7.134], [0.768, 4.938, 3.787], [7.82, 0.443, 9.364], [2.292, 11.898, 1.509], [7.84, 2.513, 5.914], [2.235, 10.276, 9.412], [1.088, 0.844, 3.044], [3.171, 0.458, 12.357], [10.739, 3.148, 3.025], [2.087, 2.553, 6.426], [3.148, 2.571, 0.607], [6.557, 6.404, 6.129], [2.692, 8.52, 7.879], [4.341, 2.609, 9.679], [5.353, 7.839, 4.727], [5.631, 10.435, 1.721], [4.161, 3.382, 7.378], [5.666, 8.651, 10.132], [4.034, 9.212, 6.076], [1.637, 8.837, 3.234], [0.66, 2.772, 10.847], [5.27, 1.359, 3.673], [12.263, 9.49, 6.705], [7.958, 7.995, 7.037], [0.886, 3.144, 0.422], [8.852, 2.31, 8.268], [10.228, 6.988, 3.629], [6.99, 9.586, 8.431], [10.586, 7.17, 11.248], [11.108, 10.593, 0.568], [12.169, 1.763, 1.661], [4.89, 3.316, 11.948], [10.668, 5.569, 9.433], [3.642, 10.115, 0.597], [11.645, 4.14, 4.944], [9.918, 5.611, 5.479], [8.696, 11.177, 8.345]]}}, "structure_relaxed_by_dft": {"cubic_cell_side_angstrom": 12.687, "positions_angstrom": {"H": [[9.246, 11.549, 2.775], [10.959, 7.719, 7.543], [11.89, 7.904, 1.333], [0.215, 5.574, 11.052], [7.396, 3.224, 8.579], [2.307, 5.657, 1.27]], "Si": [[8.822, 9.345, 5.21], [4.758, 4.995, 3.107], [0.846, 9.674, 11.167], [1.918, 2.865, 4.094], [0.846, 7.378, 6.971], [10.506, 5.346, 2.001], [5.071, 5.608, 12.03], [2.915, 10.434, 4.445], [11.356, 1.544, 10.59], [2.349, 0.253, 6.794], [4.207, 7.122, 9.04], [9.018, 1.853, 3.915], [5.611, 1.912, 5.954], [2.449, 1.355, 10.308], [1.593, 6.925, 4.729], [1.576, 12.431, 8.906], [1.604, 7.655, 12.171], [10.963, 1.526, 7.23], [6.849, 8.703, 12.25], [5.028, 12.238, 11.135], [3.053, 6.202, 10.874], [10.977, 10.554, 8.747], [8.314, 6.964, 12.013], [1.193, 4.919, 10.126], [11.908, 0.046, 8.806], [9.856, 3.378, 10.136], [7.075, 4.467, 2.868], [8.444, 8.498, 3.04], [3.762, 2.944, 2.755], [4.764, 6.667, 1.466], [6.449, 11.778, 5.369], [11.107, 9.021, 4.618], [0.888, 5.184, 1.426], [10.408, 0.362, 5.15], [6.149, 8.296, 2.477], [7.255, 0.088, 11.686], [8.712, 11.577, 5.951], [9.853, 6.704, 7.605], [8.431, 5.295, 0.984], [6.92, 2.146, 0.055], [5.578, 10.505, 7.022], [1.113, 11.231, 5.744], [4.095, 10.16, 10.934], [7.142, 2.087, 2.462], [6.97, 5.596, 10.568], [8.199, 3.873, 11.778], [0.05, 5.363, 8.15], [3.808, 6.156, 4.969], [4.632, 5.659, 7.171], [0.946, 11.793, 12.321], [5.546, 0.604, 9.153], [12.257, 10.114, 2.766], [2.859, 8.085, 1.363], [11.212, 9.465, 10.971], [7.809, 4.774, 5.104], [12.35, 12.069, 4.143], [12.04, 6.708, 0.43], [12.583, 3.291, 6.907], [7.402, 10.857, 0.325], [4.831, 11.778, 3.633], [9.116, 10.41, 1.8], [11.565, 0.232, 12.609], [4.692, 12.682, 7.101], [0.763, 4.963, 3.762], [7.9, 0.43, 9.363], [2.227, 11.907, 1.512], [7.87, 2.602, 5.944], [2.271, 10.236, 9.412], [1.056, 0.874, 3.051], [3.19, 0.414, 12.331], [10.765, 3.157, 2.985], [2.121, 2.573, 6.421], [3.152, 2.536, 0.577], [6.582, 6.457, 6.14], [2.73, 8.475, 7.87], [4.416, 2.565, 9.663], [5.368, 7.837, 4.711], [5.613, 10.493, 1.799], [4.203, 3.367, 7.388], [5.716, 8.633, 10.194], [4.031, 9.19, 6.037], [1.651, 8.822, 3.226], [0.681, 2.75, 10.773], [5.205, 1.422, 3.651], [12.33, 9.463, 6.72], [8.025, 7.992, 7.059], [0.913, 3.142, 0.357], [8.685, 2.41, 8.259], [10.209, 7.007, 3.683], [7.064, 9.55, 8.503], [10.577, 7.155, 11.248], [11.049, 10.614, 0.52], [12.183, 1.778, 1.599], [4.923, 3.277, 11.949], [10.718, 5.552, 9.444], [3.645, 10.117, 0.618], [11.662, 4.131, 4.92], [9.939, 5.598, 5.513], [8.72, 11.183, 8.31]]}}, "run_times": ["melt and quenches on learned NEPs in LAMMPS, and an anneal on PET-MAD-S 1.6, 6 runs (101 to 106 atoms): 3,440 to 3,745 s each on 4 vCPUs (AMD EPYC).", "r²SCAN+rVV10 relaxation in VASP, 6 runs (101 to 106 atoms): 165 to 576 s each on 16 vCPUs (AMD EPYC, Intel Xeon).", "r²SCAN response to a field in VASP (106 atoms): 1,841 s on 16 vCPUs (AMD EPYC).", "r²SCAN+rVV10 force constants in VASP (106 atoms): 480 s on 16 vCPUs (AMD EPYC).", "r²SCAN+rVV10 elastic constants in VASP, 6 runs (101 to 106 atoms): 391 to 703 s each on 16 vCPUs (AMD EPYC, Intel Xeon).", "HSE06 levels in VASP, 4 runs (101 to 106 atoms): 95 to 107 s each on 16 vCPUs (AMD EPYC, Intel Xeon).", "r²SCAN optical spectrum in VASP, 4 runs (101 to 106 atoms): 164 to 452 s each on 16 vCPUs (AMD EPYC, Intel Xeon).", "r²SCAN response to a field in VASP, with no result, 3 runs: 39 to 64 s each on 16 vCPUs (AMD EPYC, Intel Xeon)."]}